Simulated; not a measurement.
{"formula": "SrLaVO4", "space_group": "Cc", "property": "altermagnetism and spin splitting", "method": {"name": "r²SCAN+U (U = 1 eV on V)", "program": "dft", "known_error": "Its classing of a given order agreed with a second analysis for all 137 antiferromagnets in our tests, so it is as sure as the calculated order and structure."}, "notes": ["The remaining notes are on the crystal's structure and ground state.", "In our tests on oxides, the gap in r²SCAN with a U missed measured ones by 0.5 eV on average, and was about as often too wide as too narrow.", "r²SCAN+U can choose the wrong magnetic order, or give one to a crystal that really has none.", "With a U, an order of the d orbitals can distort a crystal far more than it really does."], "caution": "The crystal's structure or ground state is in some doubt; see the notes after the results.", "values": {"is_altermagnet": false, "largest_spin_moment_within_a_sphere_μB": 1.42, "best_other_order_less_best_altermagnet_meV_per_magnetic_atom": -19}, "structure": {"cell": {"a": 5.475, "b": 12.601, "c": 5.513, "beta": 90.89}, "sites": [["Sr", "4a", 0, 0.1049, 0], ["La", "4a", 0.0151, 0.39, 0.0158], ["V", "4a", 0.0008, 0.2491, 0.5035], ["O", "4a", 0.0077, 0.4231, 0.4748], ["O", "4a", 0.2508, 0.2523, 0.7536], ["O", "4a", 0.2547, 0.2388, 0.2572], ["O", "4a", 0.4797, 0.4132, 0.0217]], "relaxed_in": "r²SCAN+U (U = 1 eV on V)", "starting_structure": "a calculated one from the Materials Project"}, "ground_state": {"method": "r²SCAN+U", "program": "dft", "energy_above_hull_meV_per_atom": 0, "magnetic_order": "antiferromagnetic"}, "notes_on_the_results": {"notes": ["In the calculated order, spins are parallel out to 3.85 Å, and opposed in all of the V–V pairs at 3.92 Å and in all at 5.48 Å. The real crystal's pattern can be another.", "It isn't an altermagnet, since a translation takes one spin's atoms to the other's, which makes the two spins' bands the same at every k-point. Of the orders that were searched, the best altermagnet lies 19 meV per V higher. That compares the best order of each sort on the structure and k-points of the search's rougher runs, and so leaves out what each gains by relaxing.", "The remaining notes are on the crystal's structure and ground state.", "The crystal's relaxation began in space group Cmcm with 14 atoms in the primitive cell, and didn't keep that symmetry.", "Against the structure on which the magnetic orders were first compared, the lowest one's relaxation strains the crystal by up to 1.3% and shifts atoms by up to 0.13 Å."]}}